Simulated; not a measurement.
{"formula": "LaSBr", "space_group": "P2_1/c", "property": "electric field gradients and quadrupole couplings", "method": {"name": "r²SCAN+rVV10", "program": "dft", "known_error": "In our tests on 74 crystals, 83 quadrupole couplings of various elements lay typically 10% from the measured ones, and within 25% four times in five, though small ones can be far off."}, "notes": ["The gradients are for atoms at rest. Vzz is the tensor's principal value of largest size. A coupling is the size of eQVzz/h, for the isotope's tabulated quadrupole moment Q (Stone, IAEA, INDC(NDS)-0833, 2021).", "The remaining notes are on the crystal's structure and ground state.", "The gap in r²SCAN+rVV10 is typically 20 to 30% too narrow, by our tests."], "caution": "Some of these results are doubtful; see the notes after them.", "structure": {"cell": {"a": 7.112, "b": 7.191, "c": 6.985, "beta": 98.98}, "sites": [["La", "4e", 0.185, 0.0334, 0.2876], ["S", "4e", 0.0498, 0.7418, 0.5074], ["Br", "4e", 0.4099, 0.1067, 0.7215]], "relaxed_in": "r²SCAN+rVV10", "starting_structure": "a calculated one from the Open Quantum Materials Database"}, "values": {"sites": {"La": {"Vzz_1e21_V_per_m2": -5.76, "asymmetry": 0.88, "isotope": "139La", "quadrupole_coupling_size_MHz": 28.7, "highest_NQR_line_MHz": 5.64}, "S": {"Vzz_1e21_V_per_m2": -0.99, "asymmetry": 0.66, "isotope": "33S", "quadrupole_coupling_size_MHz": 1.67, "highest_NQR_line_MHz": 0.893}, "Br": {"Vzz_1e21_V_per_m2": -8.68, "asymmetry": 0.74, "Vzz_axis": "at 76° to its shortest bond (to La)", "isotope": "79Br", "quadrupole_coupling_size_MHz": 64.8, "highest_NQR_line_MHz": 35.3}}}, "ground_state": {"method": "r²SCAN+rVV10", "program": "dft", "energy_above_hull_meV_per_atom": 0, "magnetic_order": "none"}, "notes_on_the_results": {"notes": ["By Löwdin's projections, Br's p orbital along the axis of Vzz holds 1.87 electrons, and the two across it 1.78 each on average. These counts move charge from anions to cations, so they compare only between sites with like neighbours, and to about 0.03 electron. In our tests an imbalance of under 0.2 electron followed the gradient poorly.", "Where the asymmetry is near 1, Vzz's sign and axis say little."]}, "run_times": {"this_property": ["r²SCAN+rVV10 single point with electric field gradients (12 atoms, 120 k-points): 12 s on 16 vCPUs (Intel Xeon).", "r²SCAN+rVV10 single point (12 atoms, 120 k-points): 11 s on 16 vCPUs (AMD EPYC).", "Together these used 6.1 vCPU-minutes."]}}